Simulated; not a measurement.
{"formula": "Ti4MoMn5", "space_group": "P4/mmm", "property": "relaxed structure and formation energy", "method": {"name": "r²SCAN", "program": "dft", "known_error": "On magnetic metals in our tests, it missed measured formation enthalpies by 0.08 eV per atom and volumes by 2% on average. Its competing phases and elements may have used any of our builds. Put on one zero, their energies agreed within 0.13 meV per atom in nine of ten, but about one magnetic run in fifty ended in another state."}, "notes": ["A learned potential took the relaxation's first steps, and DFT finished it. No distortion of lower symmetry was looked for, except any that an order of spins or orbitals brings, so the crystal may be unstable against one.", "In our tests the cohesive energies of 22 transition metals missed by 0.4 eV per atom on average, and a compound carries its elements' errors in proportion.", "The states at the Fermi level are averaged over about 0.1 eV.", "A label such as Ti1 counts that element's sites, in the structure's order.", "The formation energy is relative to ω-Ti (lower in r²SCAN than its usual form), bcc Mo and antiferromagnetic δ-Mn (lower in r²SCAN than its usual form).", "Our list of phases has no other structure of this formula, so none was compared.", "r²SCAN can give a metal moments that are too large, or that the real one lacks, and can choose the wrong order."], "caution": "Some of these results are doubtful; see the notes after them.", "values": {"formation_energy_eV_per_atom": -0.074, "energy_above_hull_meV_per_atom": 58, "cohesive_energy_eV_per_atom": 4.12, "band_gap_eV": 0.0, "states_at_fermi_level_per_eV_per_atom": 0.58, "unenhanced_sommerfeld_coefficient_mJ_per_K2_per_mol_of_atoms": 1.37, "density_g_per_cm3": 6.99, "volume_Å3_per_atom": 13.36, "magnetic_order": "antiferromagnetic", "kind_of_order_is_decided_in_this_method": false, "net_moment_μB_per_formula_unit": 0.0, "dimensions_of_bonding": 3, "is_polar": false, "nearest_neighbours_Å": {"Mo–Mn": 2.56, "Ti–Mn": 2.57}, "neighbours": {"Ti1": "8 Mn at 2.60 Å, 1 Mo at 2.96 Å and 5 Ti at 2.98 Å", "Ti2": "8 Mn (4 at 2.57 and 4 at 2.63 Å) and 6 Ti (5 at 2.98 and 1 at 3.12 Å)", "Mo": "8 Mn at 2.56 Å, 2 Ti at 2.96 Å and 4 Mo at 2.98 Å", "Mn1": "8 Ti at 2.63 Å and 6 Mn (4 at 2.98 and 2 at 3.03 Å)", "Mn2": "4 Mo at 2.56 Å, 4 Ti at 2.60 Å and 6 Mn (1 at 2.88, 4 at 2.98 and 1 at 3.03 Å)", "Mn3": "8 Ti (4 at 2.57 and 4 at 2.60 Å) and 6 Mn (4 at 2.98 and 2 at 3.03 Å)"}, "lowest_mixture_of_other_formulas": [{"formula": "TiMn2", "space_group": "P6_3/mmc", "share_of_atoms": 0.45, "formation_energy_eV_per_atom": -0.134, "structure_is_from": "the Materials Project"}, {"formula": "TiMn", "space_group": "Pm-3m", "share_of_atoms": 0.4, "formation_energy_eV_per_atom": -0.124, "structure_is_by_analogy": true}, {"formula": "TiMo2", "space_group": "I4/mmm", "share_of_atoms": 0.15, "formation_energy_eV_per_atom": -0.147, "structure_is_from": "OQMD"}], "energy_above_that_mixture_meV_per_atom": 58}, "structure": {"cell": {"a": 2.984, "c": 15.004}, "sites": [["Ti", "2g", 0, 0, 0.1975], ["Ti", "2g", 0, 0, 0.3959], ["Mo", "1a", 0, 0, 0], ["Mn", "1d", 0.5, 0.5, 0.5], ["Mn", "2h", 0.5, 0.5, 0.0961], ["Mn", "2h", 0.5, 0.5, 0.2984]], "relaxed_in": "r²SCAN", "before_relaxation": {"source": "a calculated one from the Alexandria database", "space_group": "P4/mmm", "cell": {"a": 2.984, "c": 14.937}, "sites": [["Ti", "2g", 0, 0, 0.2011], ["Ti", "2g", 0, 0, 0.3994], ["Mo", "1a", 0, 0, 0], ["Mn", "1d", 0.5, 0.5, 0.5], ["Mn", "2h", 0.5, 0.5, 0.0977], ["Mn", "2h", 0.5, 0.5, 0.2994]]}}, "notes_on_the_results": {"notes": ["The hull is built from a list of measured and predicted phases of these elements, in the same method. Most of those were relaxed by a learned potential and then loosely by DFT, which in a few left the potential's cell as it was. Where a further search of such a phase's structure and magnetic order ended lower and lowers the hull, that result counts.", "The magnetic order is undecided, since the lowest states are too close to rank with confidence."]}, "run_times": {"relaxation_and_ground_state": ["The learned potential PET-OMat, first guess at the structure, which DFT may not use (10 atoms): 9 s on 4 vCPUs (Intel Xeon).", "r²SCAN single point, 5 runs (10 atoms, spin-polarised): from 43 s (324 k-points, light settings) to 1.9 min (64 k-points) on 4 vCPUs (AMD EPYC), summing to 5.8 min.", "r²SCAN single point, 7 runs (20 atoms, 200 k-points, spin-polarised, light settings): 30 s to 4.5 min each on 16 vCPUs (AMD EPYC), summing to 8.4 min.", "r²SCAN relaxation, 9 runs (spin-polarised): from 18 s (10 atoms, 324 k-points, 7 steps) to 77 s (20 atoms, 392 k-points, 5 steps) on 16 vCPUs (AMD EPYC), summing to 6.7 min.", "r²SCAN single point, 15 runs (10 atoms): from 12 s (507 k-points, light settings) to 47 s (676 k-points, spin-polarised) on 4 vCPUs (AMD EPYC), summing to 6.5 min.", "r²SCAN single point, 22 runs (spin-polarised): from 14 s (10 atoms, 784 k-points) to 88 s (40 atoms, 128 k-points, light settings) on 16 vCPUs (AMD EPYC), summing to 11 min.", "r²SCAN relaxation, with its SCF unconverged, 2 runs (spin-polarised, 1 step): 96 s (10 atoms, 324 k-points) and 4.3 min (20 atoms, 144 k-points) on 16 vCPUs (AMD EPYC).", "r²SCAN relaxation, 2 runs (spin-polarised): 11 min (10 atoms, 324 k-points, 8 steps) and 63 min (20 atoms, 144 k-points, 12 steps) on 16 vCPUs (AMD EPYC).", "r²SCAN single point with band energies (20 atoms, 392 k-points, bands at 126 k-points, spin-polarised): 69 s on 16 vCPUs (AMD EPYC).", "Together these used 29 vCPU-hours."]}}